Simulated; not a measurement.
{"formula": "Sr2Ca6IrAu", "space_group": "Fm-3m", "property": "electric field gradients and quadrupole couplings", "method": {"name": "r²SCAN", "program": "dft", "known_error": "In our tests on 74 crystals, 83 quadrupole couplings of various elements lay typically 10% from the measured ones, and within 25% four times in five, though small ones can be far off."}, "notes": ["The gradients are for atoms at rest. Vzz is the tensor's principal value of largest size. A coupling is the size of eQVzz/h, for the isotope's tabulated quadrupole moment Q (Stone, IAEA, INDC(NDS)-0833, 2021).", "Spin–orbit coupling is left out, which can move the gradients at and beside Ir and Au. In our tests it moved some heavy elements' by next to nothing, and Bi's in Bi₂Se₃ by over half."], "structure": {"cell": {"a": 11.512}, "sites": [["Sr", "8c", 0.25, 0.25, 0.25], ["Ca", "24e", 0.2417, 0, 0], ["Ir", "4a", 0, 0, 0], ["Au", "4b", 0.5, 0.5, 0.5]], "relaxed_in": "r²SCAN", "starting_structure": "a calculated one from the Alexandria database"}, "values": {"sites": {"Sr": {"Vzz_1e21_V_per_m2": 0.0}, "Ca": {"Vzz_1e21_V_per_m2": -4.08, "asymmetry": 0.0, "Vzz_axis": "along ⟨100⟩ (along its bonds to Au and Ir)", "isotope": "43Ca", "quadrupole_coupling_size_MHz": 4.03, "highest_NQR_line_MHz": 0.863}, "Ir": {"Vzz_1e21_V_per_m2": 0.0}, "Au": {"Vzz_1e21_V_per_m2": 0.0}}}, "ground_state": {"method": "r²SCAN", "program": "dft", "energy_above_hull_meV_per_atom": 36, "magnetic_order": "none"}, "notes_on_the_results": {"notes": ["Among the atoms of Ca, Vzz lies along 3 different directions."]}, "run_times": {"this_property": ["r²SCAN single point with electric field gradients (10 atoms, 10×10×10 k-mesh): 8 s on 16 vCPUs (AMD EPYC).", "r²SCAN single point with electric field gradients (10 atoms, 8×8×8 k-mesh): 15 s on 4 vCPUs (AMD EPYC).", "Together these used 3.1 vCPU-minutes."]}}